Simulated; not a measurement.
{"formula": "Ta2MnCo3", "space_group": "R-3m", "property": "optical response and colour of a metal", "method": {"name": "r²SCAN", "program": "dft", "known_error": "In our tests on 21 metals, its reflectance near 633 nm missed the measured one by 4 percentage points in the median, but by 19 to 28 in copper, TiN and AuAl₂, and in an earlier test by 38 in VN."}, "notes": ["The spectrum is that of independent particles, without local fields or spin–orbit coupling. The free electrons' damping isn't calculated, but taken as 0.1 eV. The transitions between bands are smeared by 0.1 eV, and their lifetimes, which would smooth peaks and dips, are left out.", "A reflectance is a flat surface's at normal incidence, and the colour is that of its mirror reflection in daylight. They and ε are means over polarisations. The film is free-standing and has that mean ε, and the sunlight is AM1.5G. The sphere is far smaller than the wavelength, and a value for a range is a mean over photon energy.", "These are the figures of the magnetic order that is given, and can change much with that order. The plasma energy and colour can be far off if the moments are false.", "The lowest plasmon is taken as the first energy at which ε₁ rises through zero with an ε₂ under 2, or under 5 if that zero is sharp. The strongest peak of energy loss can lie far higher. Over 8 eV ε₁ often grazes zero, so the plasmon can be many eV wide, and another zero could have counted. Its energy hasn't been tested against measurement.", "The remaining notes are on the crystal's structure and ground state.", "r²SCAN puts the magnetic metals Cr, Fe and Co too low in energy beside many of their compounds, so one that has been made can seem unstable, most of all where that element is among its competing phases.", "r²SCAN can give a metal moments that are too large, or that the real one lacks, and can choose the wrong order."], "caution": "The crystal's structure or ground state is in some doubt; see the notes after the results.", "structure": {"cell": {"a": 4.813, "c": 11.537}, "sites": [["Ta", "6c", 0, 0, 0.3714], ["Mn", "3a", 0, 0, 0], ["Co", "9d", 0.5, 0, 0.5]], "relaxed_in": "r²SCAN", "starting_structure": "a calculated one from the Alexandria database"}, "values": {"unscreened_plasma_energy_of_free_electrons_eV": 2.84, "least_unscreened_plasma_energy_over_polarisations_eV": 2.56, "polarisation_of_plasmon_and_onset": "across c", "lowest_plasmon_eV": 18.89, "interband_onset_eV": null, "reflectance_percent": {"450 nm": 57, "550 nm": 60, "633 nm": 63, "650 nm": 64}, "permittivity_at_633_nm": {"ε1": -4.7, "ε2": 31}, "interband_ε2": {"0.5 eV": 94, "0.75 eV": 54, "1 eV": 49, "1.25 eV": 50, "1.5 eV": 46, "2 eV": 29, "3 eV": 21, "5 eV": 10}, "plasmonic_quality_−ε1/ε2_at_633_nm": 0.15, "colour_CIELAB": {"L*": 82, "a*": 1, "b*": 3, "C*": 3}, "sunlight_absorbed_by_an_opaque_piece_percent": 37, "daylight_through_a_10_nm_film_percent": 16, "width_of_hyperbolic_range_eV": 0.0, "absorption_of_a_small_sphere_in_water_um2_per_um3": {"400 to 700 nm": 11, "700 to 1350 nm": 3.0}, "mean_interband_ε2_from_800_to_2500_nm": 54}, "ground_state": {"method": "r²SCAN", "program": "dft", "energy_above_hull_meV_per_atom": 135, "magnetic_order": "ferromagnetic", "kind_of_order_is_decided_in_this_method": false}, "notes_on_the_results": {"notes": ["The free electrons' plasma energy is 2.84 eV (3.0 across c and 2.6 along c). The plasmon is given for light polarised across c, where the crystal conducts best. That polarisation's ε₁ first rises through zero at 0.76 eV, but with an ε₂ of 56 that is too damped to count as a plasmon. The lowest zero that is sharp, or has little loss, is the plasmon at 18.89 eV.", "For light polarised across c, the ε₂ of the transitions between bands is already over 1 at 0.3 eV, the lowest energy that is looked at, so no onset is given. A clear window, in which it stays under 1 just above the plasmon, is looked for only where the plasmon lies under 5 eV.", "The absorption of a small sphere of it in water has no strong, clear peak between 0.5 and 5 eV, but rises to 50 μm² per μm³ by 5 eV. The sphere's plasmon needs ε₁ near −3.5 and a small ε₂.", "From 2.62 eV to 2.86 eV, ε₁ is negative for one polarisation and positive for another, and that is the widest of several such stretches. But to count as hyperbolic it has to be larger in size than ε₂ in both, and no such range is 0.05 eV wide. Within that stretch it comes nearest at 2.76 eV, where ε is −2.4 + 22i across c and 0.76 + 22i along c.", "The remaining notes are on the crystal's structure and ground state.", "The magnetic order is undecided, since the lowest states are too close to rank with confidence."]}, "run_times": {"this_property": ["r²SCAN single point with independent-particle optics (6 atoms, 1,400 k-points, 103 bands, k·p interpolation between the k-points, spin-polarised): 3.2 min on 4 vCPUs (AMD EPYC)."]}}